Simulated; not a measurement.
{"formula": "BaSiP2", "space_group": "C2/c", "property": "band gap under pressure", "method": {"name": "r²SCAN+rVV10, from cells of slightly less and more volume with the shape and atoms relaxed, at 0 K", "program": "dft", "known_error": "In our tests of r²SCAN on nine mostly stiff crystals without moments, the gap's dE/d ln V was on average 1.0 eV from the measured one and its dE/dP 7 meV per GPa, though a soft crystal's error per GPa can be many times that."}, "caution": "Some of these results are doubtful; see the notes after them.", "values": {"gap_slope_with_pressure_meV_per_GPa": null, "gap_slope_with_log_volume_eV": null, "least_direct_gap_slope_with_log_volume_eV": 0.36, "hydrostatic_bulk_modulus_GPa": 60.0}, "structure": {"cell": {"a": 10.402, "b": 10.402, "c": 14.737, "beta": 100.17}, "sites": [["Ba", "8f", 0.0362, 0.1872, 0.3944], ["Ba", "8f", 0.2148, 0.4379, 0.1097], ["Si", "8f", 0.1029, 0.1887, 0.6666], ["Si", "8f", 0.1446, 0.4362, 0.8334], ["P", "4e", 0, 0.4313, 0.25], ["P", "4e", 0, 0.9436, 0.25], ["P", "8f", 0.0442, 0.3128, 0.9275], ["P", "8f", 0.2065, 0.0623, 0.5754], ["P", "8f", 0.2438, 0.1878, 0.2498]], "relaxed_in": "r²SCAN+rVV10", "starting_structure": "a calculated one from the Alexandria database"}, "ground_state": {"method": "r²SCAN+rVV10", "program": "dft", "energy_above_hull_meV_per_atom": 0, "band_gap_eV": 0.99, "magnetic_order": "none"}, "notes_on_the_results": {"notes": ["With 2% less and more volume (steps of 0.02 in ln V), and the shape and atoms relaxed, the pressure changes by +1.25 and −1.15 GPa, which is a bulk modulus of 60.0 GPa. Each 1% of volume changes a by 0.38%, b by 0.38% and c by 0.25%, and the angles too.", "The r²SCAN+rVV10 gap changes by −26 meV when squeezed and by +13 meV when stretched. Those make no single slope, as the top of the valence bands moves to another k-point when squeezed. The squeezed side alone gives a dE/d ln V of 1.28 eV and the stretched side 0.64, and neither counts as a result.", "The least direct gap changes by −10 meV when squeezed and by +5 meV when stretched, so its dE/d ln V is 0.36 eV and its dE/dP is −6.0 meV per GPa. The two sides differ, so that slope is rough.", "A slope of under 1 eV in the volume is within the method's error, so even its sign is unsure.", "The remaining notes are on the crystal's structure and ground state.", "An estimate puts this formula's other structure higher. It rests on a stored DFT result in the DFT code's r²SCAN, shifted by a fit to the scale of the DFT code's r²SCAN+rVV10. Only the shift depends on a structure that a learned potential relaxed.", "At its size, the gap in r²SCAN+rVV10 is typically 20 to 40% too narrow, by our tests, and can be under half the real one."]}, "run_times": {"this_property": ["r²SCAN+rVV10 relaxation in a fixed cell, 7 runs (32 atoms, 48 k-points): from 27 s (3 steps) to 40 s (4 steps) on 16 vCPUs (AMD EPYC), summing to 3.9 min.", "r²SCAN+rVV10 single point with band energies, 3 runs (32 atoms, bands at 33 k-points): from 12 s to 21 s (both of those: 30 k-points) on 16 vCPUs (AMD EPYC), summing to 52 s.", "Together these used 76 vCPU-minutes."]}}